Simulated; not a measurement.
{"formula": "NaZnPO4", "space_group": "P2_1/c", "property": "large polarons", "method": {"name": "r²SCAN, by Fröhlich's model and Feynman's solution of it, from the band masses, the Born charges and the vibrations at Γ", "program": "dft", "known_error": "In our tests on six simple semiconductors and halides, the electrons' coupling lay within 20% of the value that follows from measurements in five (listed by Devreese, arXiv:cond-mat/0004497) and was half of it in CuCl (whose measured phonon we took from memory), and holes, edges of d or f bands and compounds of Pb, Bi or Po weren't tested."}, "notes": ["Masses are in electron masses, at the polar phonons' energy from each band edge, and α is the Fröhlich coupling. The model leaves out short-range forces, which can trap a carrier whatever its α.", "Here k is in the reciprocal vectors of the cell that is given.", "The remaining notes are on the crystal's structure and ground state.", "The gap in r²SCAN is typically 20 to 30% too narrow, by our tests."], "caution": "Some of these results are doubtful; see the notes after them.", "structure": {"cell": {"a": 5.201, "b": 9.957, "c": 8.991, "beta": 124.95}, "sites": [["Na", "4e", 0.2007, 0.1164, 0.4841], ["Zn", "4e", 0.3019, 0.6699, 0.5068], ["P", "4e", 0.4202, 0.0983, 0.2195], ["O", "4e", 0.1126, 0.1265, 0.202], ["O", "4e", 0.3055, 0.6441, 0.087], ["O", "4e", 0.4164, 0.1745, 0.0701], ["O", "4e", 0.4724, 0.553, 0.714]], "relaxed_in": "r²SCAN", "starting_structure": "a calculated one from the Materials Project"}, "values": {"electron_frohlich_coupling": 2.66, "electron_polaron_binding_meV": 155, "electron_polaron_mass_m_e": 0.85, "hole_frohlich_coupling": null, "hole_polaron_binding_meV": null, "hole_polaron_mass_m_e": null, "mean_longitudinal_polar_phonon_meV": 56}, "ground_state": {"method": "r²SCAN", "program": "dft", "energy_above_hull_meV_per_atom": 0, "magnetic_order": "none"}, "notes_on_the_results": {"notes": ["ε∞ is 2.41 and ε₀ is 5.35, and 1/ε∞ − 1/ε₀, as a mean over directions, is 0.228. The longitudinal polar modes that screen most lie between 22 and 142 meV. One mean stands for them only roughly.", "Electrons, at Γ: the conductivity mass is 0.50, and α uses ⟨√m⟩² = 0.50. Summed over the polar modes, α is 2.66, and with a mean phonon of 56 meV the length √(ħ/2mω) is 11.7 Å. The polaron is bound by 155 meV, and its mass is 0.85.", "Holes, at the zone-boundary point k = (0.5, 0, 0): the conductivity mass is 4.5, and α uses ⟨√m⟩² = 5.5. Summed over the polar modes, α is 8.81, and with a mean phonon of 57 meV the length √(ħ/2mω) is 3.5 Å. The polaron is bound by 630 meV, and its mass is 780. With the band's anisotropy, the coupling is taken to add to the polaron's mass as α = 10.87 would in a round band. By direction and band, the masses run from about 2.1 to 13 or more, so one mass stands for them only roughly. The polaron's binding and mass are unsure, since so strongly coupled a carrier may well trap itself and hop, which a large polaron's model doesn't describe. None of these numbers for the holes counts as a value, since in r²SCAN another valley at Γ, or a flat stretch of the band, lies within 0.05 eV of their edge, and the model leaves that out."]}, "run_times": {"this_property": ["r²SCAN DFPT Γ-point phonons, permittivity and Born charges with their ground state (28 atoms, 24 k-points, further k-points of its own for the field's response): 45 s on 16 vCPUs (AMD EPYC).", "r²SCAN single point with band energies, 4 runs (28 atoms, 24 k-points): from 5 s (bands at 15 k-points) to 25 s (bands at 105 k-points) on 16 vCPUs, summing to 58 s.", "r²SCAN single point with band energies (28 atoms, 24 k-points, bands at 10 k-points): 28 s on 4 vCPUs (Intel Xeon).", "Together these used 29 vCPU-minutes."]}}